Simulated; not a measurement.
{"formula": "Mn3NiP2", "space_group": "Pmc2_1", "property": "plasma frequency and Fermi velocity", "method": {"name": "r²SCAN", "program": "The DFT code and BoltzTraP2 26.3.1", "known_error": "In our tests on 28 metals, its plasma frequencies missed the measured ones by 13% in the median and were mostly too high, most of all in the magnets Fe and FeSn, at 1.7 and 2.6 times the measured."}, "notes": ["BoltzTraP2 interpolated the bands from 1512 irreducible k-points. The sums over the Fermi surface are at 300 K, without spin–orbit coupling. The plasma frequency is Drude's, unscreened. All electrons are taken to have one mean free path λ, which isn't calculated. Correlations that make electrons heavier are left out.", "These are the figures of the magnetic order that is given, and can change much with that order.", "The remaining notes are on the crystal's structure and ground state.", "r²SCAN can give a metal moments that are too large, or that the real one lacks, and can choose the wrong order.", "r²SCAN's large moments on Mn made several metals' volumes over 5% too large in our tests."], "values": {"plasma_frequency_eV": 1.48, "rms_fermi_velocity_1e5_m_per_s": 2.63, "resistivity_times_mean_free_path_1e-16_ohm_m2": 61.9, "lowest_plasma_frequency_eV": 0.78, "highest_plasma_frequency_eV": 1.84, "resistivity_times_mean_free_path_along_best_axis_1e-16_ohm_m2": 42.2, "resistivity_times_mean_free_path_along_worst_axis_1e-16_ohm_m2": 199, "spin_polarisation_of_current_percent": 69}, "structure": {"cell": {"a": 3.596, "b": 6.905, "c": 6.117}, "sites": [["Mn", "2a", 0, 0.0789, 0], ["Mn", "2a", 0, 0.3162, 0.3888], ["Mn", "2b", 0.5, 0.4186, 0.0549], ["Ni", "2b", 0.5, 0.1846, 0.6717], ["P", "2a", 0, 0.3715, 0.7666], ["P", "2b", 0.5, 0.1225, 0.2937]], "relaxed_in": "r²SCAN", "starting_structure": "a calculated one from the Materials Project"}, "ground_state": {"method": "r²SCAN", "program": "dft", "energy_above_hull_meV_per_atom": 0, "magnetic_order": "ferrimagnetic"}, "notes_on_the_results": {"notes": ["The plasma frequency is 1.84 eV along a, 1.61 along c and 0.78 along b, with a root mean square of 1.48.", "The resistivity times λ is 42.2 × 10⁻¹⁶ Ω m² along a, 50.6 along c and 199 along b, with a harmonic mean of 61.9.", "The mean plasma frequency is 1.36 eV for the majority spin and 0.58 eV for the minority spin, which add in squares. In these sums the two spins have 0.13 and 0.02 states per eV and atom, with root-mean-square velocities of 2.64 and 2.57 × 10⁵ m/s. With one relaxation time, the current's spin polarisation is 69%, in favour of the majority spin."]}, "run_times": {"this_property": ["r²SCAN single point with band energies, 11 runs (12 atoms, 588 k-points, spin-polarised): from 33 s (bands at 99 k-points) to 65 s (bands at 320 k-points) on 16 vCPUs (AMD EPYC), summing to 9.4 min.", "BoltzTraP2, band interpolation and Boltzmann transport, 4 runs (12 atoms, 14 bands): from 4 s (99 irreducible k-points) to 15 s (1,512 irreducible k-points) on 4 vCPUs (AMD EPYC), summing to 27 s.", "Together these used 2.5 vCPU-hours."]}}